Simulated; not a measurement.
{"material": "amorphous Al₈₄Nb₁₆ oxide", "family": "amorphous high-κ oxides", "design": {"base": "Al", "second": "Nb", "second_percent": 16, "third": null, "third_percent": 0, "fourth": null, "fourth_percent": 0, "nitrogen": 0}, "nominal_atomic_percent": {"Al": 31.58, "Nb": 6.02, "O": 62.41}, "method": "One cell of this glass, which learned potentials quenched from the melt and DFT then relaxed. One cell's values scatter about the glass's. Springs kept the hot anions from pairing. So fast a quench leaves more disorder than a real glass has, and the composition may really crystallise or unmix. VASP then calculated the cells in r²SCAN+rVV10 at one k-point, without spin. A cell counts as relaxed if no force is over 0.15 eV/Å. A learned potential proposes how the ions follow a strain or a field, and directions in which it slides are pinned. That can leave one cell's modulus a fifth too high. The moduli are Voigt's averages, an upper bound. Neighbours are counted within 1.32 times the cation's usual distance to its three nearest anions, and their means are over the cations. The mean bond length averages each kind of bond's median. The formation energy is from the elements' crystals and molecules, whose runs had their own cutoff and k-meshes, with no correction. The electrons' responses are plain r²SCAN's. The spectrum is of independent electrons on a finer mesh, with the empty bands raised by HSE06's shift. Tauc's line is fitted where α is 30,000 to 200,000 per cm, and no gap is given where it ends well below the cells' lowest transitions. The index is at 633 nm, from ε∞ in a finite field, with that spectrum's dispersion.", "check_against_measurements": {"summary": "Against measurements on dense films and bulk glasses of oxides and oxynitrides, this method's mean error, and its root-mean-square error in a change, were: density 1% low and 5% (45 cases); Young's modulus 18% low and 21% (29 cases); index 1% high and 3% (34 cases); dielectric constant κ 3% low and 37% (76 cases); Tauc gap 13% low and 23% (31 cases, and 1 with no value). Over amorphous materials of all sorts, they were 1% high and 2% for 50 bond lengths, and 1% high and 13% for 53 coordination numbers. No formation energy or thermal conductivity was compared.", "properties": {"density": {"bar": "met", "least_change_taken_as_resolved": "12%"}, "Young's modulus": {"bar": "missed, with an error in a change of 21% (23% among films), against a bar of 11% and 64% for predicting no change", "least_change_taken_as_resolved": "26%"}, "refractive index": {"bar": "missed, with an error in a change of 4.1% among films, against a bar of 3.5% and 19% for predicting no change", "least_change_taken_as_resolved": "7%"}, "dielectric constant κ": {"bar": "missed, with an error in a change of 37% (45% among films), against a bar of 15% and 90% for predicting no change", "least_change_taken_as_resolved": "57%"}, "Tauc gap": {"bar": "missed, with an error in a change of 23%, against a bar of 9% and 39% for predicting no change", "least_change_taken_as_resolved": "26%"}, "mean bond length": {"bar": "missed, with an error in a change of 2.7% among films, against a bar of 2% and 22% for predicting no change", "least_change_taken_as_resolved": "4%"}, "mean coordination number": {"bar": "missed, with an error in a change of 13% (15% among films), against a bar of 10% and 69% for predicting no change", "least_change_taken_as_resolved": "17%"}}}, "atoms_in_the_cell": {"Al": 32, "Nb": 6, "O": 63}, "density_g_per_cm3": 3.666, "youngs_modulus_gpa": 143.734, "mean_coordination": 4.868, "mean_bond_length_angstrom": 1.852, "formation_energy_ev_per_atom": -3.158, "static_dielectric_constant": 11.095, "refractive_index": 1.813, "tauc_gap_ev": 4.522, "bulk_modulus_gpa": 103.806, "shear_modulus_gpa": 56.622, "electronic_dielectric_constant": 3.2, "hse06_gap_between_levels_at_gamma_ev": 4.188, "failures": [], "structure_from_the_learned_potential": {"cubic_cell_side_angstrom": 10.319, "positions_angstrom": {"Al": [[1.009, 0.267, 2.275], [1.976, 8.31, 6.418], [6.926, 0.082, 9.165], [1.322, 6.242, 8.359], [3.709, 6.46, 9.95], [1.036, 5.006, 3.788], [5.213, 7.251, 2.264], [7.485, 8.908, 1.584], [4.713, 4.99, 7.549], [6.305, 7.131, 9.47], [9.933, 6.584, 5.695], [1.206, 1.856, 0.066], [8.903, 2.605, 9.275], [2.851, 3.719, 9.238], [9.146, 7.339, 9.74], [1.842, 0.631, 6.58], [2.574, 4.23, 1.793], [1.711, 9.057, 9.655], [4.757, 1.859, 7.447], [0.069, 4.916, 0.394], [5.854, 9.683, 4.054], [4.459, 7.281, 5.481], [3.88, 0.736, 10.087], [9.899, 10.121, 8.277], [6.578, 1.696, 0.992], [8.082, 5.221, 7.983], [4.425, 4.824, 4.216], [9.965, 7.524, 2.521], [7.424, 8.323, 7.095], [3.89, 1.67, 2.681], [4.353, 9.429, 7.954], [6.821, 5.623, 5.694]], "Nb": [[9.154, 9.95, 4.955], [6.384, 2.438, 4.436], [7.409, 4.811, 1.214], [9.315, 2.589, 2.902], [2.695, 8.739, 3.616], [10.062, 3.326, 6.033]], "O": [[10.138, 1.349, 9.191], [0.766, 7.177, 6.976], [3.606, 0.624, 6.906], [4.337, 3.379, 8.148], [4.925, 6.479, 3.83], [7.293, 10.179, 4.979], [1.621, 0.091, 0.566], [6.205, 3.462, 1.247], [7.614, 7.941, 0.129], [7.348, 1.888, 9.565], [1.199, 2.304, 6.515], [0.97, 8.754, 2.604], [8.145, 9.806, 8.02], [8.522, 2.559, 4.919], [6.375, 4.378, 4.511], [2.658, 0.366, 3.11], [3.637, 8.124, 6.999], [0.098, 1.765, 1.567], [4.424, 8.964, 4.689], [6.081, 8.764, 2.615], [2.787, 4.867, 3.477], [4.324, 5.454, 5.909], [8.577, 5.513, 6.087], [0.005, 6.497, 3.93], [5.057, 7.224, 0.489], [2.123, 7.268, 9.621], [5.94, 2.089, 6.169], [9.778, 0.471, 6.467], [6.013, 8.738, 8.325], [2.765, 1.909, 9.428], [9.016, 3.746, 0.316], [3.427, 4.843, 0.366], [2.611, 5.119, 8.161], [7.112, 0.006, 0.634], [2.498, 7.358, 4.917], [0.924, 4.837, 1.951], [0.668, 4.931, 5.75], [4.896, 6.317, 8.641], [8.62, 4.286, 2.715], [6.341, 7.368, 5.932], [1.564, 9.674, 5.355], [8.997, 8.202, 5.76], [9.634, 6.569, 1.051], [10.189, 8.763, 9.515], [9.033, 3.586, 7.768], [8.729, 8.722, 2.805], [10.086, 5.809, 9.093], [7.291, 5.422, 9.706], [5.294, 0.963, 3.698], [3.489, 9.447, 9.498], [6.5, 4.831, 7.242], [5.248, 0.729, 8.749], [0.399, 3.289, 4.049], [10.08, 0.618, 3.632], [7.53, 1.8, 2.673], [2.621, 2.515, 1.748], [1.385, 9.743, 7.881], [6.737, 6.22, 2.099], [4.581, 3.112, 3.668], [8.06, 7.069, 8.169], [1.165, 3.653, 9.967], [4.819, 1.21, 1.153], [3.464, 7.867, 2.251]]}}, "structure_relaxed_by_dft": {"cubic_cell_side_angstrom": 10.323, "positions_angstrom": {"Al": [[1.002, 0.272, 2.272], [1.976, 8.316, 6.414], [6.934, 0.082, 9.175], [1.328, 6.232, 8.354], [3.716, 6.475, 9.965], [1.04, 5.005, 3.804], [5.213, 7.26, 2.269], [7.489, 8.907, 1.581], [4.691, 4.997, 7.557], [6.312, 7.134, 9.471], [9.93, 6.579, 5.699], [1.206, 1.852, 0.053], [8.9, 2.615, 9.29], [2.853, 3.716, 9.242], [9.154, 7.333, 9.739], [1.87, 0.64, 6.584], [2.575, 4.232, 1.799], [1.711, 9.059, 9.651], [4.781, 1.86, 7.46], [0.074, 4.914, 0.397], [5.861, 9.686, 4.054], [4.456, 7.288, 5.479], [3.883, 0.734, 10.096], [9.901, 10.132, 8.271], [6.589, 1.702, 1.0], [8.061, 5.215, 7.98], [4.428, 4.826, 4.223], [9.969, 7.521, 2.525], [7.44, 8.324, 7.098], [3.892, 1.673, 2.682], [4.369, 9.428, 7.958], [6.811, 5.626, 5.693]], "Nb": [[9.163, 9.946, 4.941], [6.388, 2.435, 4.438], [7.418, 4.834, 1.232], [9.329, 2.616, 2.882], [2.696, 8.748, 3.61], [10.049, 3.319, 6.035]], "O": [[10.133, 1.354, 9.19], [0.771, 7.176, 6.973], [3.63, 0.623, 6.903], [4.348, 3.377, 8.159], [4.922, 6.486, 3.831], [7.297, 10.175, 4.977], [1.615, 0.087, 0.559], [6.222, 3.472, 1.261], [7.628, 7.94, 0.128], [7.347, 1.891, 9.573], [1.18, 2.288, 6.52], [0.962, 8.759, 2.608], [8.15, 9.804, 8.029], [8.527, 2.57, 4.92], [6.36, 4.379, 4.512], [2.66, 0.365, 3.102], [3.639, 8.139, 6.991], [0.106, 1.768, 1.558], [4.424, 8.971, 4.681], [6.079, 8.78, 2.606], [2.79, 4.866, 3.484], [4.32, 5.464, 5.912], [8.567, 5.511, 6.088], [0.006, 6.5, 3.935], [5.068, 7.229, 0.496], [2.129, 7.27, 9.61], [5.964, 2.08, 6.178], [9.741, 0.468, 6.46], [6.022, 8.737, 8.339], [2.768, 1.903, 9.423], [9.026, 3.737, 0.351], [3.417, 4.855, 0.366], [2.621, 5.11, 8.151], [7.121, 0.005, 0.64], [2.499, 7.366, 4.916], [0.917, 4.822, 1.959], [0.66, 4.93, 5.759], [4.896, 6.32, 8.653], [8.608, 4.313, 2.744], [6.344, 7.374, 5.938], [1.563, 9.688, 5.356], [8.999, 8.202, 5.767], [9.636, 6.562, 1.054], [10.195, 8.763, 9.501], [9.029, 3.596, 7.782], [8.728, 8.719, 2.809], [10.104, 5.81, 9.103], [7.301, 5.418, 9.709], [5.297, 0.962, 3.696], [3.489, 9.451, 9.495], [6.481, 4.838, 7.239], [5.256, 0.72, 8.757], [0.402, 3.288, 4.058], [10.087, 0.629, 3.628], [7.545, 1.803, 2.673], [2.631, 2.519, 1.744], [1.385, 9.762, 7.875], [6.746, 6.248, 2.113], [4.577, 3.102, 3.687], [8.066, 7.062, 8.172], [1.166, 3.651, 9.966], [4.827, 1.214, 1.154], [3.459, 7.87, 2.243]]}}, "run_times": ["melt and quench on the learned potential PET-MAD-S 1.6 (with VASP's single points, to correct its pressure), 6 runs (101 atoms): 6,741 to 7,530 s each on 4 vCPUs (AMD EPYC).", "r²SCAN+rVV10 relaxation in VASP, 6 runs (101 atoms): 221 to 521 s each on 16 vCPUs (AMD EPYC, Intel Xeon).", "r²SCAN response to a field in VASP, 4 runs (101 atoms): 921 to 1,797 s each on 16 vCPUs (AMD EPYC).", "r²SCAN+rVV10 force constants in VASP, 4 runs (101 atoms): 403 to 624 s each on 16 vCPUs (AMD EPYC, Intel Xeon).", "r²SCAN+rVV10 elastic constants in VASP, 6 runs (101 atoms): 590 to 994 s each on 16 vCPUs (AMD EPYC, Intel Xeon).", "HSE06 levels in VASP, 4 runs (101 atoms): 103 to 301 s each on 16 vCPUs (AMD EPYC, Intel Xeon).", "r²SCAN optical spectrum in VASP, 4 runs (101 atoms): 415 to 740 s each on 16 vCPUs (AMD EPYC, Intel Xeon)."]}